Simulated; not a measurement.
{"formula": "Nd3Si2O8Cl", "space_group": "C2/c", "property": "dielectric response", "method": {"name": "r²SCAN perturbation theory, at 0 K", "program": "our DFT code", "known_error": "In our tests against measurements, in r²SCAN, electronic permittivities of main-group and closed-shell compounds were typically 4% too high (65 crystals), and static ones under 20 were 4% off (85, mostly measured at room temperature); in oxides with 4f in the core, three electronic ones were within 7% and four static ones under 30 were 1 to 22% off."}, "notes": ["The indices and the reflectance, at normal incidence, hold well below the gap and above the vibrations, and the polarisability is by Clausius and Mossotti's relation. A single permittivity is a mean over directions, and the single index and the reflectance follow from the mean electronic permittivity. The principal indices are listed lowest first, and the birefringence is their spread.", "Tensors have x along a and y in the plane of a and b, and a Born tensor is that of the atom at its site's listed position, with a row for each direction of the field. An element's sites are numbered in the structure's order.", "The listed frequencies are harmonic, at Γ and transverse, with each degenerate set given once. Stability away from Γ wasn't calculated.", "The remaining notes are on the crystal's structure and ground state.", "Nd is calculated as trivalent, with its 4f electrons held in the core, so their moment and levels are left out. Its PAW file is pslibrary's, regenerated with an added f projector that was set by agreement with VASP.", "The gap in r²SCAN is usually too narrow, but the 4f levels that are left out, above all Pr's and Tb's, can really lie inside a wide gap, and make the real one narrower still."], "values": {"static_permittivity": 12.3, "electronic_permittivity": 3.53, "ionic_permittivity": 8.78, "refractive_index": 1.88, "principal_refractive_indices": [1.86, 1.879, 1.898], "birefringence": 0.038, "reflectance_below_the_gap": 0.093, "electronic_polarisability_Å3_per_formula_unit": 21.5, "static_permittivity_tensor": [[13.6, 0, 0.4], [0, 11.4, 0], [0.4, 0, 11.9]], "electronic_permittivity_tensor": [[3.55, 0, -0.07], [0, 3.53, 0], [-0.07, 0, 3.5]], "born_charges_e": [{"site": "Nd1", "mean": 3.99, "tensor": [[4.46, 0, -0.04], [0, 3.51, 0], [-0.01, 0, 4.0]]}, {"site": "Nd2", "mean": 3.99, "tensor": [[3.73, 0.24, -0.15], [0.17, 4.37, 0.12], [-0.15, 0.12, 3.87]]}, {"site": "Si", "mean": 2.93, "tensor": [[2.74, 0.05, -0.07], [-0.03, 2.75, 0.13], [-0.11, 0.05, 3.31]]}, {"site": "O1", "mean": -2.05, "tensor": [[-2.01, 0.02, -0.12], [0.01, -1.98, -0.16], [-0.15, -0.22, -2.18]]}, {"site": "O2", "mean": -2.05, "tensor": [[-1.93, -0.12, 0.15], [-0.11, -2.5, -0.41], [0.19, -0.4, -1.72]]}, {"site": "O3", "mean": -2.09, "tensor": [[-1.97, -0.23, 0.05], [-0.21, -1.8, 0.37], [0.06, 0.39, -2.52]]}, {"site": "O4", "mean": -2.1, "tensor": [[-1.95, -0.16, 0.02], [-0.17, -1.88, 0.16], [0.04, 0.12, -2.46]]}, {"site": "Cl", "mean": -1.25, "tensor": [[-1.68, 0, 0.25], [0, -1.43, 0], [0.22, 0, -0.64]]}], "infrared_active_frequencies_cm-1": [58, 98, 101, 113, 134, 142, 154, 168, 171, 201, 202, 211, 217, 222, 236, 243, 247, 261, 297, 322, 324, 380, 416, 434, 461, 477, 492, 497, 505, 542, 573, 840, 843, 873, 884, 913, 918, 977, 1030], "permittivity_that_each_adds": [0.39, 0.01, 0.51, 0.26, 0.34, 0.0, 0.54, 0.66, 0.98, 0.47, 0.99, 0.49, 0.38, 0.29, 0.19, 0.34, 0.62, 0.14, 0.01, 0.12, 0.0, 0.01, 0.02, 0.02, 0.14, 0.11, 0.02, 0.09, 0.0, 0.2, 0.0, 0.0, 0.01, 0.0, 0.11, 0.05, 0.14, 0.12, 0.01], "other_optical_frequencies_cm-1": [59, 80, 84, 96, 109, 120, 126, 137, 137, 165, 184, 193, 199, 213, 225, 233, 239, 243, 257, 272, 280, 293, 314, 326, 377, 399, 428, 432, 518, 528, 528, 544, 559, 586, 837, 840, 890, 893, 914, 934, 969, 985], "highest_polar_longitudinal_frequency_cm-1": 1040}, "structure": {"cell": {"a": 14.138, "b": 6.423, "c": 8.778, "beta": 98.27}, "sites": [["Nd", "4e", 0, 0.0729, 0.25], ["Nd", "8f", 0.1861, 0.394, 0.672], ["Si", "8f", 0.1583, 0.0536, 0.0259], ["O", "8f", 0.0773, 0.1265, 0.5334], ["O", "8f", 0.1452, 0.2375, 0.1464], ["O", "8f", 0.1541, 0.1127, 0.8458], ["O", "8f", 0.238, 0.4416, 0.419], ["Cl", "4e", 0, 0.5234, 0.25]], "relaxed_in": "r²SCAN", "starting_structure": "a measured one from the Crystallography Open Database"}, "ground_state": {"method": "r²SCAN", "program": "our DFT code", "energy_above_hull_meV_per_atom": 0, "magnetic_order_without_4f_moments": "none"}, "notes_on_the_results": {"notes": ["Of the 8.78 that the ions add to the mean permittivity, 0.99 comes from the vibration at 202 cm⁻¹ (kinetic energy 70% O and 20% Nd) and 0.98 from that at 171 cm⁻¹ (67% Nd and 24% O). The lowest vibration that adds 0.1 or more is at 58 cm⁻¹ (90% Cl), and adds 0.39. The polar vibrations' mean frequency, weighted by what each adds and taken over inverse squares, is 153 cm⁻¹.", "The lowest optical vibration's kinetic energy is 90% Cl, and the highest one's 53% O and 47% Si.", "The structure's symmetry forbids piezoelectricity."]}, "run_times": {"this_property": ["Our DFT code, r²SCAN DFPT Γ-point phonons, permittivity and Born charges with their ground state (28 atoms, 30 k-points): 22 min on 16 vCPUs (Intel Xeon)."]}}